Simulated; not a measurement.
{"formula": "RbBr", "space_group": "Fm-3m", "property": "the elastic constants, and the bulk, shear and Young's moduli", "method": {"name": "small strains, starting from the crystal as relaxed in revPBE+D3", "program": "our DFT code", "run_in": "revPBE+D3", "as_run": ["Our DFT code strained the relaxed crystal, in revPBE+D3."], "in_general": "The cell is strained slightly along each independent direction, its atoms are relaxed, and the elastic constants are read from the stresses, in the ground state's own method and magnetic order. The moduli are Hill's means for a dense polycrystal at 0 K. They say how a perfect crystal gives at first, and nothing of when it yields or breaks. Our DFT code, VASP or ABINIT gives the forces and stresses, and our own scripts fit the constants to them. Outside our DFT code they also relax the atoms, and they correct VASP's stress for its cutoff."}, "notes": ["Our DFT code strained the relaxed crystal, in revPBE+D3."], "caution": "Some of these results are doubtful; see the notes after them.", "values": {"bulk_modulus_in_GPa": 12, "shear_modulus_in_GPa": 6, "Young's_modulus_in_GPa": 16}, "structure": {"cell": {"a": 6.957}, "sites": [["Rb", "4a", 0, 0, 0], ["Br", "4b", 0.5, 0.5, 0.5]], "relaxed_in": "revPBE+D3", "starting_structure": "a measured one from the Crystallography Open Database"}, "notes_on_the_results": {"notes": ["Elastic constants in GPa (atoms relaxed under strains of about 1%): C₁₁ = 31.1, C₁₂ = 2.4, C₄₄ = 3.1.", "A polycrystal, by Hill's mean: bulk modulus 12.0 GPa, shear modulus 6.1 GPa, Young's modulus 15.6 GPa, Poisson's ratio 0.28. The crystal is so anisotropic that the mean is only a rough guide, since Reuss's and Voigt's bounds put the shear modulus between 4.5 and 7.6 GPa."]}, "run_times": {"this_calculation": ["Our DFT code, revPBE+D3 relaxation in a fixed cell for the elastic constants, 2 runs (2 atoms, 6×6×6 k-mesh, 1 step): 1 s each on 4 vCPUs (Intel Xeon)."]}}